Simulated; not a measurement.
{"formula": "Hf2CuGe4", "space_group": "Cmcm", "property": "surface energy and work function", "of": {"face": "(0 0 1)", "termination": "Hf2CuGe4, with Hf2CuGe4 at 1.88 Å beneath it as cut"}, "method": {"name": "r²SCAN on a slab", "program": "dft", "known_error": "In our r²SCAN tests, work functions were 0.2 eV too low on average and up to 0.7 (37 faces of 16 crystals), and five elements' mean surface energies within 21% of measurement; compounds' are untested."}, "notes": ["The surface stress is rough: in our test on one face of a metal, it went from 0.8 to 1.9 N/m with the mesh and the thickness.", "The cut breaks 19.1 Hf–Ge (2.75 to 2.87 Å), 8.0 Ge–Ge (2.60 to 2.66 Å), 3.2 Cu–Cu (2.66 Å), 3.2 Cu–Ge (2.46 Å), 3.2 Hf–Cu (3.04 Å) and 1.6 Hf–Hf (3.70 Å) bonds per nm², for the two new faces together.", "The slab is bare and stoichiometric. A learned potential (PET-OMat) chose its cut and starting positions, from which r²SCAN relaxed it. A reconstruction may have been missed, and no other thickness was tried.", "The values leave out spin–orbit coupling."], "structure": {"cell": {"a": 3.775, "b": 33.228, "c": 3.754}, "sites": [["Hf", "4c", 0, 0.0479, 0.25], ["Hf", "4c", 0, 0.3222, 0.25], ["Cu", "4c", 0, 0.7499, 0.25], ["Ge", "4c", 0, 0.2024, 0.25], ["Ge", "4c", 0, 0.473, 0.25], ["Ge", "4c", 0, 0.6132, 0.25], ["Ge", "4c", 0, 0.8865, 0.25]], "relaxed_in": "r²SCAN", "starting_structure": "a measured one from the Crystallography Open Database", "slab": {"atoms": 42, "thickness_A": 11.3, "surface_cell": {"a": 3.77, "b": 16.72, "gamma": 83.5}}}, "values": {"surface_energy_J_per_m2": 1.54, "work_function_eV": 4.36, "tensile_surface_stress_averaged_over_directions_N_per_m": 1.6, "outer_atoms_move_out_from_slab_middle_A": {"Hf": -0.16, "Cu": -0.09, "Ge": {"least": 0.01, "greatest": 0.14}}}, "ground_state": {"method": "r²SCAN", "program": "dft", "energy_above_hull_meV_per_atom": 0, "magnetic_order": "none"}, "run_times": {"this_property": ["The learned potential PET-OMat, first guess at the structure, which DFT may not use (14 atoms): 11 s on 4 vCPUs (AMD EPYC).", "The learned potential PET-OMat, screening and relaxations of candidate slabs, 4 runs (at most 112 atoms): from 22 s (1 face) to 6.3 min (15 faces) on 16 vCPUs, summing to 8.3 min.", "r²SCAN relaxation in a fixed cell, 3 runs (cell with vacuum): from 17 s (14 atoms, 100 k-points, 5 steps) to 2.3 min (42 atoms, 30 k-points, 7 steps) on 16 vCPUs (AMD EPYC), summing to 4.8 min.", "r²SCAN single point, 5 runs: from 17 s (14 atoms, 225 k-points, cell with vacuum) to 92 s (42 atoms, 60 k-points, cell with vacuum) on 16 vCPUs (AMD EPYC), summing to 4.9 min.", "r²SCAN single point (14 atoms, 900 k-points): 3.3 min on 4 vCPUs (Intel Xeon Platinum 8488C).", "Together these used 5.0 vCPU-hours.", "These runs were for 3 cuts of its faces together."]}}